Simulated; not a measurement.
{"title": "First ligand exchange, on TiN(111), with a full layer of NH in the places of the next N: SiH(NMe₂)₃ binds at N–H and loses NMe₂ as HNMe₂", "sort": "first ligand exchange", "process": "Steps of this sort occur in a precursor's half-cycle of atomic layer deposition. These molecules and this surface are one of many combinations that were calculated for comparison, and need not be a working process.", "equation": "N–H* + SiH(NMe₂)₃ → N–SiH(NMe₂)₂* + HNMe₂", "notation": "A star marks what is bound to the surface. NMe₂ is dimethylamido.", "surface": "TiN(111), with a full layer of NH in the places of the next N", "molecules": ["SiH(NMe₂)₃, tris(dimethylamino)silane (3DMAS)", "HNMe₂, dimethylamine"], "series": [{"series": "on several surfaces: SiH(NMe₂)₃ binds at X–H and loses NMe₂ as HNMe₂", "what_changes": "the surface", "here": "TiN(111), with a full layer of NH in the places of the next N"}, {"series": "on TiN(111), with a full layer of NH in the places of the next N: a precursor of Si binds at N–H and loses NMe₂ as HNMe₂", "what_changes": "the rest of the precursor", "here": "SiH(NMe₂)₃"}], "method": {"slab": "The slab was cut from the bulk crystal, with 7 atomic layers, of which 4 are Ti. The lowest 3 are held at the bulk's places. A held layer of O covers its back. The cell has r²SCAN+rVV10's own lattice constants. The full, ordered layer is an idealised ending. For this record DFT relaxed all but the 48 held atoms of the slab's 120 (Ti₄₈N₄₈H₁₂O₁₂), in a periodic cell of 10.35 by 10.35 Å at 120° (0.93 nm²) that is 30 Å high.", "dft": "Plane-wave PAW DFT in our DFT code, with a cutoff of 540 eV (around which the plane waves fade out), a 3×3 mesh of k-points shifted from Γ by 0.5 and 0.5 of a step, Gaussian smearing of 0.2 eV and a dipole correction. Each gas is one molecule in a box, at the same cutoff. Structures were converged on r²SCAN+rVV10's own forces, to 0.03 eV/Å unless a doubt says otherwise, by our optimiser, in which a learned potential only chooses the next point. Each energy is then a single point with a search for lower electronic states, magnetic ones included. The values in rev-vdW-DF2 and RPBE are such single points on r²SCAN+rVV10's structures, and not those methods' own minima or saddles. RPBE has no dispersion term, so can put a state that dispersion binds, as it does a large adsorbed molecule, far too high.", "search": "Paths were searched with the potential PET-MAD (PET-MAD-S 1.6, learned from r²SCAN without spin), with D3(BJ) added. From 6 choices of reacting atoms it relaxed 224 poses with the bonds half made, tried to climb from 32 of them to saddles, and drove the bonds from 20 other starts, and found 23 paths, repeats included. The choices were of these sorts: at an NH bonded to three Ti, with that group's own hydrogen; at an NH bonded to three Ti, with the proton of a neighbour, an NH bonded to three Ti. A second learned potential made 172 further searches for saddles and relaxed 200 poses of the adsorbed gas. 4 of the lowest paths were then tried in DFT. The record gives one that runs downhill from the gas if there is one, and otherwise the lowest, preferring those without side reactions. Each saddle has a negative curvature in DFT, and was followed down on both sides. A lower path, or another reaction altogether, may exist. Any barrier between the gas and the path's start wasn't searched for in DFT.", "zero_point_terms": "They are harmonic, from the vibrations of 18 atoms at and around the reacting bonds, with all the others held. Each is for r²SCAN+rVV10's own states, and needn't suit a method whose value is between others. None is given for a value whose free molecule isn't wholly among those atoms.", "warnings": "The optimiser's points go through the program's interface for dynamics, which can warn of a trajectory's energy whenever the search jumps to an unrelated structure. A real change of electronic state at a given structure shows against its single point, and is then listed as a doubt."}, "known_errors": ["This sort of step missed our check against measurements. Against 4 measured apparent activation energies, of silanes with silica's OH and of water with Al–CH₃, with zero-point terms added, r²SCAN+rVV10 was off by 0.27 eV on average (31% of their mean size), and too low in 2. On the same structures the error was 0.26 eV (30%) in HSE06-D3(BJ), 0.28 eV (33%) in rev-vdW-DF2, 0.48 eV (56%) in RPBE. Of 5 differences over 0.3 eV between those cases, r²SCAN+rVV10 had the right sign in 3, and was off by 0.45 eV (55%) on average. One reference was measured in supercritical CO₂, and one is our slope through two measured rates. No barrier of a metal precursor, or on a nitride, was checked. As a rough test of energies, one molecule's ligand exchanges in r²SCAN+rVV10 released this share of a whole cycle's measured heat, which includes the film's condensation: 72% for Al₂O₃.", "In 97 random steps of this kind, searched with one potential, a second search with twice the tries found a path more than 0.1 eV lower, or one with no barrier, in 16, where barriers averaged 0.9 eV. Three slower ones hadn't ended, and neither search can find a mechanism that wasn't among its routes.", "On our structures, mostly of non-metals, VASP's single points repeated 133 of r²SCAN+rVV10's barriers to 0.008 eV on average (1% of their mean size), and 159 reaction energies to 0.012 eV (1%). A finer k-mesh moved such values by under 0.01 eV on average (under 1%), and by 0.17 eV at most.", "Energies are electronic ones, extrapolated to no smearing, with no zero-point, thermal or entropy terms and no spin–orbit coupling. They hold for this slab and coverage, and the slab's size wasn't varied for this case."], "reacting_bonds": {"site_and_mechanism": "at an NH bonded to three Ti, with that group's own hydrogen", "bonds_to_form": ["H98–N124", "Si121–N97"], "bonds_to_break": ["N97–H98"], "bonds_free_to_break_or_stay": ["Si121–N124"]}, "outcome": "One saddle was found on the path.", "values": [{"quantity": "barrier", "definition": "The energy of the saddle less that of the path's start.", "eV": {"r²SCAN+rVV10": 1.78, "rev-vdW-DF2": 1.74, "RPBE": 2.66}, "agreement": "The slab's 2 methods with dispersion span 0.04 eV, or 2% of r²SCAN+rVV10's value.", "zero_point_term_to_add_eV": {"r²SCAN+rVV10": 0.08}}, {"quantity": "saddle's energy from the gas", "definition": "The energy of the saddle less that of the reactants apart. It's negative where the saddle lies below the gas's level.", "eV": {"r²SCAN+rVV10": 1.1, "rev-vdW-DF2": 1.14, "RPBE": 3.07}, "agreement": "The slab's 2 methods with dispersion agree on the sign, and span 0.04 eV, or 4% of r²SCAN+rVV10's value. RPBE, without dispersion, has the same sign as r²SCAN+rVV10."}, {"quantity": "reverse barrier", "definition": "The energy of the saddle less that of the path's end.", "eV": {"r²SCAN+rVV10": 2.08, "rev-vdW-DF2": 1.99, "RPBE": 2.18}, "agreement": "The slab's 2 methods with dispersion span 0.09 eV, or 4% of r²SCAN+rVV10's value.", "zero_point_term_to_add_eV": {"r²SCAN+rVV10": 0.05}}, {"quantity": "largest rise", "definition": "Each method's own largest rise from one state to a later one, between the reactants and the products, among the states that it calculated. In r²SCAN+rVV10 it's from the path's start to the saddle.", "eV": {"r²SCAN+rVV10": 1.78, "rev-vdW-DF2": 1.74, "RPBE": 3.07}, "agreement": "The slab's 2 methods with dispersion span 0.04 eV, or 2% of r²SCAN+rVV10's value.", "zero_point_term_to_add_eV": {"r²SCAN+rVV10": 0.08}}, {"quantity": "adsorption energy", "definition": "The energy of the path's start less that of the reactants apart. It's negative where the gas binds, before it reacts. Only places near the reacting sites were searched.", "eV": {"r²SCAN+rVV10": -0.68, "rev-vdW-DF2": -0.59, "RPBE": 0.4}, "agreement": "The slab's 2 methods with dispersion agree on the sign, and span 0.09 eV, or 13% of r²SCAN+rVV10's value. RPBE, without dispersion, has the opposite sign to r²SCAN+rVV10."}, {"quantity": "reaction energy", "definition": "The energy of the products apart less that of the reactants apart. It's negative where the step releases energy. The surface after was relaxed from this path's end, and may not be in its lowest form.", "eV": {"r²SCAN+rVV10": -0.44, "rev-vdW-DF2": -0.35, "RPBE": 0.61}, "agreement": "The slab's 2 methods with dispersion agree on the sign, and span 0.09 eV, or 20% of r²SCAN+rVV10's value. RPBE, without dispersion, has the opposite sign to r²SCAN+rVV10."}, {"quantity": "reaction energy before anything leaves", "definition": "The energy of the path's end less that of the reactants apart.", "eV": {"r²SCAN+rVV10": -0.98, "rev-vdW-DF2": -0.85, "RPBE": 0.88}, "agreement": "The slab's 2 methods with dispersion agree on the sign, and span 0.13 eV, or 13% of r²SCAN+rVV10's value. RPBE, without dispersion, has the opposite sign to r²SCAN+rVV10."}, {"quantity": "desorption energy of what leaves", "definition": "The energy of the products apart less that of the path's end. It includes the surface's relaxation afterwards, and no barrier to it was searched for.", "eV": {"r²SCAN+rVV10": 0.55, "rev-vdW-DF2": 0.5, "RPBE": -0.27}, "agreement": "The slab's 2 methods with dispersion agree on the sign, and span 0.05 eV, or 9% of r²SCAN+rVV10's value. RPBE, without dispersion, has the opposite sign to r²SCAN+rVV10.", "zero_point_term_to_add_eV": {"r²SCAN+rVV10": -0.04}}], "notes": ["A separate search over sites and conformers found no product of this equation alone that lies more than 0.05 eV below this path's.", "No rate is given, since the barrier or the vibrations that were calculated don't support one."], "states": {"about": "All of these are r²SCAN+rVV10's, unless a key names another method. An atom's number is its place in the cell, and a bonded neighbour is any atom within about 1.3 times the sum of the covalent radii, which at a saddle can be a mere contact. Energies count from the surface before the step, with any arriving gas far away. An imaginary wavenumber is from DFT's curvature along a direction that the optimiser's model gave, so its size is a lower limit. Stiff vibrations are the harmonic ones above 1300 cm⁻¹, of the atoms around the reacting bonds alone. Where a molecule has no bound empty level, its LUMO is a state of its box. The dipole is the whole cell's, and is positive where its positive end is on top.", "in_order": [{"state": "the surface before the step", "is": "a minimum", "lengths_Å": {"N97–H98": 1.01}, "stiff_vibrations_per_cm": [3509], "bonded_neighbours_Å": {"N97": "H98 1.01, Ti82 2.03, Ti79 2.03, Ti83 2.03", "H98": "N97 1.01"}, "bader_charges_e": {"N97": -1.45, "H98": 0.35}, "work_function_eV": 2.49, "dipole_e_Å": 1.76}, {"state": "the arriving gas", "is": "a molecule of SiC₆H₁₉N₃", "lengths_Å": {"Si121–N124": 1.71}, "bonded_neighbours_Å": {"Si121": "H122 1.49, N124 1.71, N142 1.72, N133 1.72", "N124": "C125 1.45, C123 1.45, Si121 1.71"}, "bader_charges_e": {"Si121": 3.12, "N124": -1.54}, "homo_lumo_gap_eV": {"r²SCAN+rVV10": 4.7}}, {"state": "the path's start", "is": "a minimum", "energy_eV": -0.68, "lengths_Å": {"H98–N124": 3.18, "Si121–N97": 3.86, "N97–H98": 1.01, "Si121–N124": 1.72}, "bonded_neighbours_Å": {"N97": "H98 1.01, Ti79 2.02, Ti83 2.02, Ti82 2.03", "H98": "N97 1.01", "Si121": "H122 1.48, N124 1.72, N133 1.72, N142 1.72", "N124": "C123 1.45, C125 1.45, Si121 1.72"}, "bader_charges_e": {"N97": -1.45, "H98": 0.36, "Si121": 3.11, "N124": -1.54, "sum over the atoms from the gas": 0.0}, "work_function_eV": 2.27, "dipole_e_Å": 1.87}, {"state": "the saddle", "is": "a saddle", "energy_eV": 1.1, "lengths_Å": {"H98–N124": 1.05, "Si121–N97": 2.48, "N97–H98": 2.12, "Si121–N124": 1.9}, "angles_deg": {"N97–H98–N124": 116, "Si121–N124–H98": 105, "H98–N97–Si121": 62, "N124–Si121–N97": 76}, "imaginary_wavenumber_per_cm": 65, "bonded_neighbours_Å": {"N97": "Ti82 1.97, Ti79 1.98, Ti83 2.00", "H98": "N124 1.05", "Si121": "H122 1.46, N142 1.73, N133 1.77, N124 1.90", "N124": "H98 1.05, C123 1.48, C125 1.48, Si121 1.90"}, "bader_charges_e": {"N97": -1.54, "H98": 0.5, "Si121": 3.03, "N124": -1.33}, "work_function_eV": 1.62, "dipole_e_Å": 2.2}, {"state": "the path's end", "is": "a minimum", "energy_eV": -0.98, "lengths_Å": {"H98–N124": 1.02, "Si121–N97": 1.71, "N97–H98": 5.33, "Si121–N124": 5.06}, "bonded_neighbours_Å": {"N97": "Si121 1.71, Ti79 2.06, Ti83 2.09, Ti82 2.11", "H98": "N124 1.02", "Si121": "H122 1.49, N97 1.71, N133 1.75, N142 1.76", "N124": "H98 1.02, C125 1.45, C123 1.45"}, "bader_charges_e": {"N97": -1.93, "H98": 0.38, "Si121": 3.1, "N124": -1.06}, "work_function_eV": 2.72, "dipole_e_Å": 1.64}, {"state": "the surface after the step", "is": "a minimum", "lengths_Å": {"Si121–N97": 1.71}, "stiff_vibrations_per_cm": [2181], "bonded_neighbours_Å": {"N97": "Si121 1.71, Ti79 2.06, Ti83 2.09, Ti82 2.10", "Si121": "H122 1.49, N97 1.71, N133 1.75, N142 1.76"}, "bader_charges_e": {"N97": -1.94, "Si121": 3.1}, "work_function_eV": 2.68, "dipole_e_Å": 1.66}, {"state": "the leaving gas", "is": "a molecule of C₂H₇N", "lengths_Å": {"H98–N124": 1.01}, "bonded_neighbours_Å": {"H98": "N124 1.01", "N124": "H98 1.01, C123 1.45, C125 1.45"}, "bader_charges_e": {"H98": 0.34, "N124": -1.03}, "homo_lumo_gap_eV": {"r²SCAN+rVV10": 5.15}}]}, "structures": {"about": "Positions in Å of the reacting groups and the atoms that hold them, with the vacuum along +z. The slab is periodic in its plane, so two bonded atoms may be printed a cell apart. The minima and saddles are r²SCAN+rVV10's.", "the path's start": "Ti79 0.86 7.47 14.28; Ti82 3.45 5.98 14.27; Ti83 3.45 8.96 14.29; N97 2.58 7.47 15.34; H98 2.57 7.45 16.36; Si121 3.67 6.41 18.89; H122 4.10 7.05 17.62; C123 1.84 7.38 20.76; N124 2.57 7.57 19.53; C125 2.47 8.92 19.01; H126 1.95 6.35 21.11; H127 0.77 7.57 20.62; H128 2.19 8.05 21.56; H129 3.05 9.02 18.09; H130 2.83 9.67 19.73; H131 1.43 9.17 18.77; C132 5.27 5.37 20.92; N133 5.17 6.07 19.66; C134 6.40 6.72 19.27; H135 4.32 4.90 21.17; H136 5.54 6.05 21.75; H137 6.04 4.59 20.88; H138 6.74 7.47 20.00; H139 6.28 7.22 18.30; H140 7.21 5.98 19.16; C141 1.38 4.82 18.74; N142 2.82 4.92 18.85; C143 3.47 3.63 18.78; H144 0.93 5.81 18.73; H145 0.95 4.26 19.59; H146 1.09 4.30 17.82; H147 3.21 3.10 17.85; H148 4.55 3.74 18.81; H149 3.17 2.98 19.62", "the saddle": "Ti79 0.90 7.46 14.39; Ti82 3.44 6.01 14.35; Ti83 3.43 8.93 14.38; N97 2.59 7.44 15.42; H98 1.54 8.71 16.75; Si121 3.13 7.28 17.84; H122 4.35 7.60 17.12; C123 0.40 8.11 18.35; N124 1.70 8.54 17.77; C125 2.11 9.81 18.41; H126 0.56 7.63 19.31; H127 -0.09 7.45 17.64; H128 -0.23 8.99 18.49; H129 3.12 10.08 18.09; H130 2.10 9.69 19.50; H131 1.41 10.59 18.11; C132 3.11 7.33 20.68; N133 3.76 7.69 19.44; C134 4.88 8.57 19.64; H135 2.34 6.57 20.50; H136 2.64 8.19 21.19; H137 3.84 6.90 21.39; H138 4.59 9.53 20.10; H139 5.37 8.79 18.69; H140 5.62 8.12 20.31; C141 1.37 5.00 18.36; N142 2.64 5.65 18.12; C143 3.73 4.79 18.58; H144 0.54 5.60 18.02; H145 1.22 4.80 19.43; H146 1.32 4.04 17.83; H147 3.70 3.83 18.05; H148 4.70 5.25 18.38; H149 3.67 4.60 19.66", "the path's end": "Ti79 0.87 7.47 14.34; Ti82 3.45 5.97 14.29; Ti83 3.45 8.96 14.28; N97 2.59 7.48 15.48; H98 -2.22 8.94 17.26; Si121 2.87 7.47 17.17; H122 4.29 7.16 17.48; C123 -2.55 7.90 18.98; N124 -1.86 8.92 18.21; C125 -1.97 10.24 18.80; H126 -2.06 7.79 19.96; H127 -2.48 6.93 18.48; H128 -3.61 8.12 19.17; H129 -1.48 10.97 18.16; H130 -1.47 10.25 19.77; H131 -3.02 10.56 18.97; C132 1.48 9.63 18.47; N133 2.71 8.98 18.04; C134 3.87 9.71 18.50; H135 0.60 9.05 18.22; H136 1.37 10.63 18.02; H137 1.48 9.77 19.56; H138 3.97 10.70 18.01; H139 4.79 9.15 18.30; H140 3.82 9.89 19.58; C141 0.67 6.40 18.52; N142 2.00 6.19 17.99; C143 2.77 5.31 18.86; H144 0.08 7.07 17.89; H145 0.69 6.83 19.53; H146 0.13 5.44 18.60; H147 2.25 4.35 18.98; H148 3.75 5.11 18.44; H149 2.91 5.74 19.87"}, "run_times": ["search for the step's paths with the learned potential PET-MAD and D3(BJ) (149 atoms): 4,105 s on 16 vCPUs (Intel Xeon).", "first guesses at the step's saddles with the learned potential PET-MAD and D3(BJ) (149 atoms): 921 s on 16 vCPUs (AMD EPYC).", "searches for saddles and their ends with a learned potential, and not DFT, 3 runs (149 atoms): 32 to 191 s each on one shared H100.", "turning groups about their bonds, with no energies: 4 s on 4 vCPUs (Intel Xeon).", "relaxations with a learned potential, and not DFT, 2 runs (139 to 149 atoms): 33 to 57 s each on one shared H100.", "checks of the proposed structures with the learned potential PET-MAD and D3(BJ), 2 runs (149 atoms): 107 to 339 s each on 8 vCPUs (AMD EPYC).", "r²SCAN+rVV10 relaxation in our DFT code, with the learned potential PET-MAD choosing the steps, 10 runs (120 to 149 atoms): 210 to 3,654 s each on 16 vCPUs (AMD EPYC, Intel Xeon).", "r²SCAN+rVV10 single point in our DFT code, with a search for lower electronic states, 13 runs (120 to 149 atoms): 717 to 2,509 s each on 16 vCPUs (AMD EPYC, Intel Xeon).", "r²SCAN+rVV10 relaxation of a molecule in our DFT code, with the learned potential PET-MAD choosing the steps, 3 runs (10 to 29 atoms): 21 to 58 s each on 8 vCPUs (AMD EPYC, Intel Xeon).", "r²SCAN+rVV10 single point of a molecule in our DFT code, with a search for lower electronic states, 3 runs (10 to 29 atoms): 19 to 63 s each on 8 vCPUs (AMD EPYC, Intel Xeon).", "r²SCAN+rVV10 search for saddles and their ends in our DFT code, with the learned potential PET-MAD choosing the steps (149 atoms): 4,817 s on 16 vCPUs (AMD EPYC).", "search for the lowest product with the learned potential PET-MAD and D3(BJ) (149 atoms): 753 s on 16 vCPUs (AMD EPYC).", "rev-vdW-DF2 single point of a molecule in our DFT code, with a search for lower electronic states, 2 runs (10 to 29 atoms): 15 to 37 s each on 8 vCPUs (AMD EPYC).", "RPBE single point of a molecule in our DFT code, with a search for lower electronic states, 2 runs (10 to 29 atoms): 8 to 26 s each on 8 vCPUs (AMD EPYC).", "rev-vdW-DF2 single point in our DFT code, with a search for lower electronic states (120 atoms): 381 s on 16 vCPUs (AMD EPYC).", "RPBE single point in our DFT code, with a search for lower electronic states (120 atoms): 455 s on 16 vCPUs (AMD EPYC).", "rev-vdW-DF2 single points on 4 structures in our DFT code, with a search for lower electronic states (149 atoms): 3,157 s on 16 vCPUs (Intel Xeon).", "RPBE single points on 4 structures in our DFT code, with a search for lower electronic states (149 atoms): 1,593 s on 16 vCPUs (AMD EPYC).", "r²SCAN+rVV10 force constants by finite differences in our DFT code, 5 runs (120 to 149 atoms): 2,632 to 6,001 s each on 16 vCPUs (AMD EPYC, Intel Xeon).", "r²SCAN+rVV10 force constants by finite differences in our DFT code, 2 runs (10 to 29 atoms): 179 to 836 s each on 8 vCPUs (AMD EPYC)."]}